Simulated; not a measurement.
{"formula": "Ti3VN", "space_group": "Pm-3m", "property": "plasma frequency and Fermi velocity", "method": {"name": "r²SCAN", "program": "The DFT code and BoltzTraP2 26.3.1", "known_error": "In our tests on 28 metals, its plasma frequencies missed the measured ones by 13% in the median and were mostly too high, most of all in the magnets Fe and FeSn, at 1.7 and 2.6 times the measured."}, "notes": ["BoltzTraP2 interpolated the bands from 2168 irreducible k-points. The sums over the Fermi surface are at 300 K, without spin–orbit coupling. The plasma frequency is Drude's, unscreened. All electrons are taken to have one mean free path λ, which isn't calculated. Correlations that make electrons heavier are left out.", "These are the figures of the magnetic order that is given, and can change much with that order.", "The remaining notes are on the crystal's structure and ground state.", "r²SCAN can give a metal moments that are too large, or that the real one lacks, and can choose the wrong order."], "values": {"plasma_frequency_eV": 3.19, "rms_fermi_velocity_1e5_m_per_s": 2.8, "resistivity_times_mean_free_path_1e-16_ohm_m2": 13.8}, "structure": {"cell": {"a": 4.113}, "sites": [["Ti", "3c", 0, 0.5, 0.5], ["V", "1a", 0, 0, 0], ["N", "1b", 0.5, 0.5, 0.5]], "relaxed_in": "r²SCAN", "starting_structure": "a calculated one from the Alexandria database"}, "ground_state": {"method": "r²SCAN", "program": "dft", "energy_above_hull_meV_per_atom": 82, "magnetic_order": "antiferromagnetic"}, "notes_on_the_results": {"notes": ["On their own k-mesh, these sums have 0.69 states per eV and atom at the Fermi level."]}, "run_times": {"this_property": ["r²SCAN single point with band energies (10 atoms, 9×9×9 k-mesh, bands at 29 k-points, spin-polarised): 15 s on 4 vCPUs (AMD EPYC).", "r²SCAN single point with band energies, 12 runs (10 atoms, 9×9×9 k-mesh, spin-polarised): from 12 s (bands at 72 k-points) to 60 s (bands at 723 k-points) on 16 vCPUs (Intel Xeon), summing to 6.3 min.", "BoltzTraP2, band interpolation and Boltzmann transport, 6 runs (10 atoms, 14 bands): from 5 s (29 irreducible k-points) to 76 s (2,168 irreducible k-points) on 4 vCPUs (AMD EPYC), summing to 2.0 min.", "Together these used 1.8 vCPU-hours."]}}